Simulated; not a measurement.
{"formula": "AlV4S8", "space_group": "F-43m", "property": "magnetic ground state among collinear orders", "method": {"name": "r²SCAN", "program": "dft", "known_error": "On metals of V to Ni other than oxides and halides in our tests, it told rightly whether a magnet has a net moment or is an antiferromagnet in 82 of 96, made strong magnets' net moments 14% too large on average, and gave moments to 13 of 22 that have no magnetic order."}, "notes": ["The moments are spins alone, and a site's is that within a sphere whose radius is about 0.4 of its atom's shortest bond.", "A label such as S1 counts that element's sites, in the structure's order.", "Without a U, r²SCAN can turn an insulating sulfide or selenide with moments into a metal, as r²SCAN did GaV₄S₈ in our tests, though most such metals had no gap in HSE06 either.", "r²SCAN can give a metal moments that are too large, or that the real one lacks, and can choose the wrong order."], "caution": "Some of these results are doubtful; see the notes after them.", "values": {"magnetic_order": "ferromagnetic", "kind_of_order_is_decided_in_this_method": true, "net_moment_μB_per_formula_unit": 5.0, "magnetisation_T": 0.26, "site_moments_μB": {"V": 1.15, "S1": -0.04, "S2": -0.09}, "spin_polarisation_at_fermi_level_percent": -100, "whole_band_gap_of_the_insulating_spin_eV": 1.1, "list_of_orders": [{"order": "parallel spins", "energy_meV_per_magnetic_atom": 0}, {"order": "spins opposed in none of the V–V pairs at 2.91 Å, 2/3 at 3.95 Å and 2/3 at 5.96 Å", "energy_meV_per_magnetic_atom": 14.5}, {"order": "spins opposed in 2/3 of the V–V pairs at 2.91 Å, none at 3.95 Å and 2/3 at 5.96 Å", "energy_meV_per_magnetic_atom": 85}, {"order": "spins opposed in 2/3 of the V–V pairs at 2.91 Å, 2/3 at 3.95 Å and 1/3 at 5.96 Å", "energy_meV_per_magnetic_atom": 93}]}, "structure": {"cell": {"a": 9.699}, "sites": [["Al", "4a", 0, 0, 0], ["V", "16e", 0.3939, 0.3939, 0.3939], ["S", "16e", 0.1346, 0.1346, 0.1346], ["S", "16e", 0.6285, 0.6285, 0.6285]], "relaxed_in": "r²SCAN", "starting_structure": "a calculated one from the Materials Project"}, "ground_state": {"method": "r²SCAN", "program": "dft", "energy_above_hull_meV_per_atom": 0}, "notes_on_the_results": {"notes": ["By their coarse meshes of k-points, the list's energies can be several meV off.", "The polarisation is averaged over about 0.1 eV, and is negative since it favours the minority spin.", "This is the lowest state found from six collinear starts. The list's distances and energies, per V, are from rougher runs with fewer k-points, on the structure relaxed from parallel spins. With the two compared states relaxed and with the full k-points, the best other state lies 12.6 meV per V higher. The list leaves out further states, from +95 up.", "The V ions lie on a symmetry axis and, by a rough count from the net moment, may have their d level partly filled, and no run started from a Jahn–Teller distortion that alternates from ion to ion. So r²SCAN could have missed a gap that needs such a distortion, or an order of the orbitals or charges.", "It is a half-metal, with its gap in the majority spin."]}}